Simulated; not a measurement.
{"property": "capture of carriers at a defect's level", "host": "hexagonal La₂O₃", "formula": "La2O3", "space_group": "P-3m1", "defect": "Mn on a site of La", "symbol": "Mn_La", "level": "(+2/+1)", "series": ["Capture at the levels of Mn_La in hexagonal La₂O₃", "Capture at the (+2/+1) level of Mn_La in hexagonal La₂O₃, alone and with a neighbouring defect", "Capture at the (+2/+1) level of defects on a site of La in hexagonal La₂O₃", "Capture at the (+2/+1) level of Mn on a cation's site, in several hosts"], "method": "Every value is calculated by DFT, and not measured, in our plane-wave PAW DFT code. Each is under its method's name: the screened hybrid HSE06; DD-r²SCAN, which is r²SCAN with a share of 1/ε∞ = 0.225 of unscreened exact exchange; the middle-range hybrid HISS; or plain r²SCAN, whose gap is too narrow. The cell has 120 sites, on r²SCAN's lattice, with one mean-value k-point and smooth cutoffs centred on 510 eV (HSE06 and HISS) and 540 eV (DD-r²SCAN and r²SCAN). Each charge's start came from a search of many sites, shapes and spins in r²SCAN and HSE06. HSE06 relaxed those starts. To find two states that a downhill path joins, one charge's structure is then given the other charge and relaxed. Each method relaxed both states at those spins, and followed each along the line through the minima, with closed shells kept unpolarised. Lower electronic states were searched for at both minima's structures, and not at the other points. The points take a looser SCF tolerance than the default, which moved a test's energy by under 0.2 meV. Where the carrier leaves its orbital on the defect, the difference of the two curves is extended as a straight line. Levels have Kumagai and Oba's correction (Phys. Rev. B 89, 195205), and count from that method's own band edges. The ions beyond the cell are added, as a second vibration that a point charge displaces, to the relaxation energies, Huang–Rhys factors, light, barriers and cross-sections. Cross-sections follow Alkauskas, Yan and Van de Walle (Phys. Rev. B 90, 075202), on each method's anharmonic curves. All take HSE06's electron–phonon coupling with the bands within 26 meV of the edge, uncorrected for the cell's charge, and a point charge's Sommerfeld factor at HSE06's harmonic mean mass. That analysis is by our own code. There is no spin–orbit coupling, dispersion term, vibrational entropy or narrowing of the gap by vibrations.", "lab_check": {"result": "This kind missed most of the marks that were set before it was compared with measurements. Only its levels passed. The figures are HSE06's, mostly for Si, Ge and GaN, and no gate oxide or silicon nitride was checked.", "levels": "Passed in HSE06 and DD-r²SCAN, and missed in the other two. 55 of 57 were found, and missed by 0.13 eV on average (10% of the gap), and by up to 0.67. DD-r²SCAN's missed by 0.13, HISS's by 0.18 and r²SCAN's by 0.28. Differences within a host missed by 0.14 eV, which is 90% of their mean size, though those over 0.2 eV had the right sign in 93% of pairs. The only three in oxides (Ga₂O₃ and ZnO) were all about 0.4 eV too shallow (34 to 71% of their depth). HSE06's gaps of GaN and AlN are 8% too narrow, and the other hybrids' 5 to 16% too wide. Oxides' gaps may be further off.", "relaxation_energies": "Missed. 20 were too large by 0.17 eV on average (53% of the measured mean), as an offset and not a factor, and the other hybrids' were larger still. In GaN about 0.07 eV of that comes from how the measured ones are defined. Changes within a host were good to 28%, and those over 0.1 eV had the right sign in 96% of pairs. Ten phonon energies were 37% too low, largely as they leave out the ions beyond the cell.", "light": "Missed. All 16 energies were too low, by 0.45 eV on average (17%; DD-r²SCAN's missed by 12% and HISS's by 11%) and by up to 1.3 in ZnO, though changes over 0.2 eV within a host all had the right sign. Ten widths in GaN were within 11% on average, but their order was unreliable.", "cross_sections": "Missed badly. 30 of 44 got a value. The 16 that release under three times their relaxation energy were off by a median factor of 10, and by up to 10⁵. The other 14 were off by a median factor of about 6,000, and by up to 10¹⁰ or more, nearly all too low, as were all 7 at attractive centres.", "barriers": "Missed. The cross-sections' own had a value for only 11, which missed by 0.02 eV on average, or as much as their size. Of the 16 classical barriers on the curves, 8 were under 0.1 eV, and the rest were 0.12 to 2.3 eV. So a high barrier or a small cross-section here doesn't show that the real capture is slow."}, "known_error": "A random sample, of 69 levels of 25 defects, was repeated in HSE06 in a cell about twice as large, at one k-point. In gaps over 2 eV the levels moved by 0.3% of the gap on average, the relaxation energies by 1.5% of their mean and the barriers by 5% of theirs. In narrower gaps those were 1.3%, 7% and 27%, the last mostly in a few cases. Cross-sections typically moved under twofold, but at worst by over 10⁵ (in Ge). By the later, fuller set of those repeats, about one in nine distances between the minima, and one in seven Huang–Rhys factors, moved by 10% or more. Searching 26 crossings in all coordinates changed their barriers by about 20% of their mean, and lowered 5 by over 0.1 eV. In a small cell, VASP's HSE06 repeated 172 sums of the two relaxation energies to 0.3% of their mean in the wider gaps, and to 0.5% in the narrower. In one more it ended in another electronic state, and was 55% higher. A barrier that rests on an extended curve is rough. Searching 47 defects again, with three times the random moves, found a state that was over 0.1 eV lower at 5 of their 154 stable charges (3%), all in oxides.", "definitions": "Q is the mass-weighted distance along the straight line from the higher charge's minimum (x = 0) to the lower's (x = 1). A charge's relaxation energy is its energy at the other's structure above its own minimum. Its phonon energy is from the cell's curvature along Q about that minimum, and its Huang–Rhys factor counts the phonons in its relaxation. A barrier on the curves is the least classical energy at which the two states meet, with the carrier at its band's edge. Tunnelling or a crossing off the line can make a real activation energy far lower, and a repulsive centre's field adds to it. Marcus's is (released − λ)²/4λ, for the mean relaxation energy λ, where the two are within twofold. A capture is inverted if it releases more than the final charge's relaxation energy. Light's energies are vertical ones, between the level and that band's edge. They're given where they lie in the gap and both charges keep the carrier on the defect, and don't show that it glows. A width is at half height, for a Gaussian. It takes one vibration along the line for all those in the cell, and so is narrower than they would give wherever soft and stiff ones both take part. A cross-section is for direct capture by many phonons alone, into one final structure, and is the coefficient over √(3kT/m), with the density-of-states mass. It leaves out capture through excited or hydrogen-like states, other vibrations, Auger capture and light, so a real one can be far larger. The carrier is taken to be in its band, though many oxides trap holes by themselves. A host's atom between the sites, with an empty site beside it, has sometimes just swung aside by about 1 Å, with its bonds whole. A small v is a vacancy.", "notes_with_values_in_HSE06_unless_they_name_another_method": ["In this host HSE06 traps a hole with no defect, about 0.29 eV from its band's edge. So a defect binds one only by as much as its level is deeper than that.", "Some of these results are doubtful; see the notes after them."], "band_gap_eV": {"HSE06": 5.24, "DD-r²SCAN": 6.03, "HISS": 5.89, "r²SCAN": 4.23}, "level_above_valence_band_eV": {"HSE06": 1.54, "DD-r²SCAN": 1.73, "HISS": 1.64, "r²SCAN": 1.26}, "distance_between_the_minima_u½Å": {"HSE06": 3.19, "DD-r²SCAN": 3.03, "HISS": 3.04, "r²SCAN": 2.98}, "longest_move_of_an_atom_Å": {"HSE06": 0.26, "DD-r²SCAN": 0.26, "HISS": 0.26, "r²SCAN": 0.25}, "part_of_each_relaxation_energy_from_ions_beyond_the_cell_eV": 0.31, "states": [{"charge": 2, "net_spin_μB": 2, "structure_in_HSE06": "One Mn lies 0.83 Å from a 7-fold site of La, with 4 O at 1.67 to 1.72 Å.", "relaxation_energy_eV": {"HSE06": 1.43, "DD-r²SCAN": 1.43, "HISS": 1.52, "r²SCAN": 1.21}, "phonon_energy_meV": {"HSE06": 32, "DD-r²SCAN": 34, "HISS": 35, "r²SCAN": 31}, "Huang_Rhys_factor": {"HSE06": 40.0, "DD-r²SCAN": 38.0, "HISS": 39.0, "r²SCAN": 34.0}}, {"charge": 1, "net_spin_μB": 3, "structure_in_HSE06": "One Mn lies 0.80 Å from a 7-fold site of La, with 4 O at 1.75 to 1.83 Å.", "relaxation_energy_eV": {"HSE06": 1.58, "DD-r²SCAN": 1.6, "HISS": 1.69, "r²SCAN": 1.38}, "phonon_energy_meV": {"HSE06": 32, "DD-r²SCAN": 33, "HISS": 34, "r²SCAN": 31}, "Huang_Rhys_factor": {"HSE06": 45.0, "DD-r²SCAN": 44.0, "HISS": 45.0, "r²SCAN": 39.0}}], "electron_capture": {"reaction": "Mn_La(+2) + e⁻ → Mn_La(+1)", "centre": "attractive", "energy_released_eV": {"HSE06": 3.7, "DD-r²SCAN": 4.31, "HISS": 4.26, "r²SCAN": 2.97}, "barrier_rests_on_an_extended_curve_in": "HSE06, DD-r²SCAN, HISS and r²SCAN", "Marcus's_barrier_eV": {"HSE06": 0.8, "DD-r²SCAN": 1.28, "HISS": 1.1, "r²SCAN": 0.54}, "emitted_light_eV": {"HSE06": 2.12, "DD-r²SCAN": 2.7, "HISS": 2.57, "r²SCAN": 1.59}, "its_width_at_0_K_eV": {"DD-r²SCAN": 0.59, "r²SCAN": 0.53}, "absorbed_light_that_frees_the_carrier_eV": {"HSE06": 5.13, "DD-r²SCAN": 5.73, "HISS": 5.77, "r²SCAN": 4.18}, "doubts_on_the_cross_section": "An attractive centre often captures much faster through its hydrogen-like states.", "direct_multiphonon_cross_section_at_300_K_cm²": {"HSE06": 1.2e-23, "DD-r²SCAN": "under 1e-24", "HISS": "under 1e-24", "r²SCAN": 5.6e-21}, "in_HSE06": {"coupling_eV_per_u½Å": 0.0028, "coupling_taken_at": "Mn_La(+1)", "Sommerfeld_factor_at_300_K": 13.0, "coefficient_at_300_K_cm³_per_s": 1.4e-16, "cross_section_cm²": {"150 K": "under 1e-24", "450 K": 4.6e-22}, "its_activation_energy_near_300_K_eV": 0.22}}, "hole_capture": {"reaction": "Mn_La(+1) + h⁺ → Mn_La(+2)", "centre": "repulsive", "energy_released_eV": {"HSE06": 1.54, "DD-r²SCAN": 1.73, "HISS": 1.64, "r²SCAN": 1.26}, "barrier_rests_on_an_extended_curve_in": "HSE06, DD-r²SCAN and HISS", "barrier_on_the_curves_eV": {"HSE06": 0.0, "DD-r²SCAN": 0.02, "HISS": 0.0, "r²SCAN": 0.0}, "Marcus's_barrier_eV": {"HSE06": 0.0, "DD-r²SCAN": 0.01, "HISS": 0.0, "r²SCAN": 0.0}, "emitted_light_eV": {"HSE06": 0.11, "DD-r²SCAN": 0.3, "HISS": 0.12}, "absorbed_light_that_frees_the_carrier_eV": {"HSE06": 3.12, "DD-r²SCAN": 3.33, "HISS": 3.32, "r²SCAN": 2.63}, "doubts_on_the_cross_section": "The coupling was taken at a minimum beyond the stretch over which the curves follow one orbital, so it may be another orbital's. The coupling is that of one of several orbitals of nearly the same energy, so the carrier's own may differ.", "direct_multiphonon_cross_section_at_300_K_cm²": {"HSE06": 4.3e-17, "DD-r²SCAN": 2.6e-17, "HISS": 3.8e-17, "r²SCAN": 4.4e-17}, "its_range_among_the_hybrids_in_decades": 0.2, "in_HSE06": {"coupling_eV_per_u½Å": 0.0078, "coupling_taken_at": "Mn_La(+2)", "Sommerfeld_factor_at_300_K": 0.02, "coefficient_at_300_K_cm³_per_s": 3.3e-10, "cross_section_cm²": {"150 K": 1.6e-17, "450 K": 6e-17}, "its_activation_energy_near_300_K_eV": 0.03}}, "agreement_between_methods": {"the_level_lies": {"in the gap's lower half": "HSE06, DD-r²SCAN, HISS and r²SCAN"}, "the_lower_barrier_on_the_curves_is": {"the hole's": "HSE06, DD-r²SCAN, HISS and r²SCAN"}, "the_electron's_capture_is": {"inverted": "HSE06, DD-r²SCAN, HISS and r²SCAN"}, "the_hole's_capture_is": {"inverted": "HSE06, DD-r²SCAN, HISS and r²SCAN"}, "range_of_λ_among_the_hybrids_as_percent_of_its_mean": 6}, "atoms_in_HSE06": {"orbital_that_takes_the_carrier": "By Löwdin's projections at x = 0.5 and one k-point, which can make like atoms differ, it has 48% on Mn1 (mostly d), 18% on O2 (mostly p), 13% on O1 (mostly p) and 12% on O3 (mostly p), and 1% on the half of the atoms that is furthest from the defect.", "bonds_and_near_distances_that_change_most_Å_from_+2_to_+1": ["La2–O2 2.811 → 2.613", "O2–La7 2.736 → 2.562", "La3–O1 2.860 → 2.686", "O2–La4 2.723 → 2.553", "La5–O1 2.728 → 2.562", "La6–O3 2.735 → 2.574"], "columns": "atom | place at x = 0, in Å from the defect's middle | move to x = 1, in Å | moments at x = 0 and 1, in μB | Bader charges likewise", "nearest_atoms": ["Mn1 | 0.00 0.00 0.00 | -0.06 0.03 0.02 | 1.75 2.69 | 2.01 1.92", "O2 | -1.43 0.83 0.26 | -0.20 0.12 -0.11 | 0.05 0.08 | -1.09 -1.31", "O3 | 1.43 0.83 0.26 | 0.12 -0.05 -0.06 | 0.05 0.07 | -1.09 -1.23", "O4 | 0.00 -0.01 -1.72 | -0.05 0.04 -0.01 | 0.06 0.03 | -1.16 -1.20", "La1 | 2.04 1.17 -2.47 | -0.02 -0.03 0.06 | 0.01 0.01 | 2.15 2.15", "La2 | -2.04 1.17 -2.47 | -0.01 0.02 0.05 | 0.01 0.01 | 2.15 2.14", "La3 | 0.00 -2.35 -2.50 | 0.02 0.04 0.07 | 0.01 0.01 | 2.15 2.15", "La4 | -1.90 3.44 0.87 | -0.01 -0.04 -0.04 | 0.00 0.01 | 2.16 2.16", "La5 | 2.04 -3.37 0.87 | -0.04 0.03 -0.03 | 0.00 0.01 | 2.16 2.16", "La6 | 3.94 -0.08 0.88 | -0.05 0.01 -0.02 | 0.00 0.01 | 2.16 2.16", "La7 | -3.94 -0.08 0.88 | 0.04 0.04 -0.04 | 0.00 0.01 | 2.16 2.16"]}, "curves_in_HSE06": {"columns": "x | Q in u½Å | the cell's energy in eV above its own minimum, of Mn_La(+2) | of Mn_La(+1). Brackets mark a point that the curve leaves out, as one charge's electrons are changing their state there or before it, and a dash one that wasn't obtained.", "points": ["-1.37 | -4.38 | 2.605 | –", "-1.02 | -3.25 | 1.407 | –", "-0.68 | -2.16 | 0.609 | –", "-0.34 | -1.08 | 0.149 | (2.111)", "0.00 | 0.00 | 0.000 | (1.269)", "0.25 | 0.80 | 0.077 | 0.708", "0.50 | 1.59 | 0.300 | 0.311", "0.75 | 2.39 | 0.655 | 0.077", "1.00 | 3.19 | 1.123 | 0.000", "1.34 | 4.26 | (1.703) | 0.134", "1.72 | 5.47 | – | 0.589", "2.12 | 6.75 | – | 1.381", "2.56 | 8.16 | – | 2.536"]}, "host_crystal": {"primitive_cell_Å": ["3.9352 0.0000 0.0000", "-1.9676 3.4080 0.0000", "0.0000 0.0000 6.1270"], "supercell_matrix": [[2, 4, 0], [2, -2, 0], [-1, -2, -2]], "nearest_image_Å": 13.6, "means_over_directions_in_r²SCAN": {"optical_permittivity": 4.45, "static_permittivity": 26.2, "mean_longitudinal_optical_phonon_meV": 64}, "masses_of_one_band_and_valley_in_HSE06": {"electron": {"density_of_states": 1.0, "harmonic_mean": 1.0}, "hole": {"density_of_states": 2.3, "harmonic_mean": 1.9}}}, "notes_on_the_results": {"notes_with_values_in_HSE06_unless_they_name_another_method": ["Mn_La(+1) is never the lowest charge (a negative U), by at least 0.10 eV: +2 and 0 are equal at 1.44 eV from the valence band's edge.", "In HSE06 and HISS the carrier changes its orbital on the defect between the minima. The curves keep to one orbital, so barriers beyond that change are less sure."]}, "run_times": ["HSE06 relaxation and search for lower electronic states in our DFT code, 3 runs (120 atoms): 26 to 50 s each on one H100.", "HSE06 in our DFT code: both charges' relaxations, the points of both curves, and the searches for lower electronic states (120 atoms): 295 s on one H100.", "HSE06 relaxation of the perfect supercell, and band edges in the primitive cell, in our DFT code (120 atoms): 19 s on one H200.", "HSE06 electron–phonon couplings with the band edges in our DFT code (120 atoms): 239 s on one H100.", "DD-r²SCAN in our DFT code: both charges' relaxations, the points of both curves, and the searches for lower electronic states (120 atoms): 378 s on one H100.", "DD-r²SCAN relaxation of the perfect supercell, and band edges in the primitive cell, in our DFT code (120 atoms): 19 s on one H200.", "HISS in our DFT code: both charges' relaxations, the points of both curves, and the searches for lower electronic states (120 atoms): 380 s on one H100.", "HISS relaxation of the perfect supercell, and band edges in the primitive cell, in our DFT code (120 atoms): 31 s on one H200.", "r²SCAN in our DFT code: both charges' relaxations, the points of both curves, and the searches for lower electronic states (120 atoms): 1,122 s on 32 vCPUs (AMD EPYC).", "r²SCAN relaxation of the perfect supercell, and band edges in the primitive cell, in our DFT code (120 atoms): 18 s on 32 vCPUs (AMD EPYC)."]}